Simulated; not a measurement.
{"formula": "MgCrSnCl6", "space_group": "Cc", "property": "orbital make-up of the electronic states", "method": {"name": "r²SCAN+U+rVV10 (U = 1 eV on Cr), with Löwdin's projections of the states", "program": "our DFT code", "known_error": "In our tests on eleven compounds of Cr to Ni, VASP's U, which acts on other orbitals than our DFT code's, gave the d states 1 to 9 points more of the valence edge, in one made the lowest empty state another band's, and moved the d states' centre up by up to 0.4 eV and the anion's p down by up to 0.6 in the five where those were compared, while another choice of orbitals often changes a share by 10 to 60% of itself."}, "notes": ["Our DFT code projects the states on free atoms' orbitals, made orthogonal by Löwdin's method, and our own script averages over energy, so counts and shares are approximate.", "A shell's centre is the mean energy of the middle 80% of its filled states, over all its element's atoms, and its marks are the means around their 10% and 90% points. Its count includes its share of the bonds, so a formally empty shell has one too.", "Energies are from the valence-band top, and states are counted down to −17 eV. A shell may have gaps between its marks, so its centre is a mean and needn't be a level. Weight in a distant band can pull a mark far out, and the centre too.", "The U lowers the filled states of the shell that it acts on and raises the empty ones, so these figures depend on its size.", "The shares of the highest filled and the lowest empty state are means over any states that are degenerate with them. Those within 0.3 eV can differ, since a flatter band nearby can outweigh that state.", "The rest of the states lies in shells that aren't named, such as most elements' outer s, or in no orbital, as between the atoms. Most metals' empty p shells aren't projected on, so their neighbours' counts and shares take in part of that weight.", "These states are calculated without spin–orbit coupling, which would split Sn 5p.", "The remaining notes are on the crystal's structure and ground state.", "In our tests on five chlorides and bromides, the gap in r²SCAN with a U was up to 1.5 eV too narrow.", "r²SCAN+U+rVV10 can choose the wrong magnetic order, or give one to a crystal that really has none.", "With a U, an order of the d orbitals can distort a crystal far more than it really does."], "caution": "The crystal's structure or ground state is in some doubt; see the notes after the results.", "values": {"filled_shells": {"Cr 3d": {"electrons_per_atom": 4.6, "centre_eV": -2.0, "lower_mark_eV": -4.8, "upper_mark_eV": -0.2}, "Sn 5s": {"electrons_per_atom": 1.9, "centre_eV": -5.6, "lower_mark_eV": -8.5, "upper_mark_eV": -1.5}, "Sn 5p": {"electrons_per_atom": 1.3, "centre_eV": null, "lower_mark_eV": null, "upper_mark_eV": -2.9}, "Cl 3p": {"electrons_per_atom": 5.6, "centre_eV": -3.84, "lower_mark_eV": -5.4, "upper_mark_eV": -2.4}}, "shares_within_0.3_eV_of_the_valence_band_top_percent": {"Cr 3d": 67, "Cl 3p": 25, "Sn 5p": 2, "Sn 5s": 1, "the rest": 5}, "shares_within_0.3_eV_of_the_conduction_band_bottom_percent": {"Cr 3d": 67, "Cl 3p": 20, "Sn 5p": 5, "the rest": 7}, "shares_of_the_highest_filled_state_percent": {"Cr 3d": 64, "Cl 3p": 27, "Sn 5s": 2, "Sn 5p": 2, "the rest": 5}, "shares_of_the_lowest_empty_state_percent": {"Cr 3d": 65, "Cl 3p": 17, "Sn 5p": 10, "the rest": 8}, "other_spins_edge_below_the_valence_band_top_eV": 1.21, "other_spins_edge_above_the_conduction_band_bottom_eV": 1.13, "top_and_bottom_have_opposite_spins": false}, "structure": {"cell": {"a": 6.333, "b": 11.384, "c": 12.266, "beta": 91.75}, "sites": [["Mg", "4a", 0, 0.1646, 0], ["Cr", "4a", 0.0001, 0.1646, 0.5], ["Sn", "4a", 0.4828, 0.0028, 0.7512], ["Cl", "4a", 0.1371, 0.0121, 0.8711], ["Cl", "4a", 0.1691, 0.3081, 0.3891], ["Cl", "4a", 0.1763, 0.3191, 0.8913], ["Cl", "4a", 0.31, 0.1707, 0.1268], ["Cl", "4a", 0.3135, 0.1823, 0.6177], ["Cl", "4a", 0.3593, 0.4953, 0.1024]], "relaxed_in": "r²SCAN+U+rVV10 (U = 1 eV on Cr)", "starting_structure": "a calculated one from the Alexandria database"}, "ground_state": {"method": "r²SCAN+U+rVV10", "program": "our DFT code", "energy_above_hull_meV_per_atom": 34, "magnetic_order": "ferromagnetic", "kind_of_order_is_decided_in_this_method": false}, "notes_on_the_results": {"notes": ["Part of Sn 5p lies far down, among the s bands, which pull its lower mark down to −16.0 eV, and can pull its centre too, which comes out at −6.29 eV, so neither is given as a value.", "The remaining notes are on the crystal's structure and ground state.", "The crystal's relaxation began in space group P-31c with 18 atoms in the primitive cell, and didn't keep that symmetry.", "The magnetic order is undecided, since the lowest states are too close to rank with confidence.", "The gap depends on the order: in r²SCAN+U+rVV10 and on the same k-points, another state, with opposed spins and no net moment, has a gap that is 0.09 eV wider.", "The electrons with a U may settle in several states, and this is the lowest that a search found in this cell."]}, "run_times": {"this_property": ["Our DFT code, r²SCAN+U+rVV10 single point with density of states (18 atoms, 75 k-points, 500-point k-mesh for the density of states, spin-polarised): 6.1 min on 16 vCPUs (Intel Xeon)."]}}